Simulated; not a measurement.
{"formula": "FrLiSO4", "space_group": "Pnma", "property": "electric field gradients and quadrupole couplings", "method": {"name": "r²SCAN", "program": "dft", "known_error": "In our tests on 74 crystals, 83 quadrupole couplings of various elements lay typically 10% from the measured ones, and within 25% four times in five, though small ones can be far off."}, "notes": ["The gradients are for atoms at rest. Vzz is the tensor's principal value of largest size. A coupling is the size of eQVzz/h, for the isotope's tabulated quadrupole moment Q (Stone, IAEA, INDC(NDS)-0833, 2021). A site's number counts its element's sites in the structure's order.", "We haven't compared a gradient at Fr with measurement, so the known error doesn't cover it.", "The values leave out spin–orbit coupling.", "The remaining notes are on the crystal's structure and ground state.", "Nearly all the compounds of Fr from which the hull is built are copies of like elements' compounds, so a missing competing phase is likelier than usual.", "The gap in r²SCAN is typically 20 to 30% too narrow, by our tests."], "caution": "Some of these results are doubtful; see the notes after them.", "structure": {"cell": {"a": 8.842, "b": 5.501, "c": 9.593}, "sites": [["Fr", "4c", 0.0037, 0.25, 0.217], ["Li", "4c", 0.3223, 0.25, 0.9166], ["S", "4c", 0.2037, 0.25, 0.5813], ["O", "4c", 0.0371, 0.25, 0.5826], ["O", "4c", 0.2614, 0.25, 0.7259], ["O", "8d", 0.2397, 0.5307, 0.008]], "relaxed_in": "r²SCAN", "starting_structure": "a guess, made by putting other elements into another crystal's structure, with its cell estimated from like compounds, by learned potentials and a fit to DFT's volumes"}, "values": {"sites": {"Fr": {"Vzz_1e21_V_per_m2": 9.07, "asymmetry": 0.24}, "Li": {"Vzz_1e21_V_per_m2": -0.039, "asymmetry": 0.94, "Vzz_axis": "along b", "isotope": "7Li", "quadrupole_coupling_size_MHz": 0.038, "highest_NQR_line_MHz": 0.022}, "S": {"Vzz_1e21_V_per_m2": 0.145, "asymmetry": 0.86, "isotope": "33S", "quadrupole_coupling_size_MHz": 0.244, "highest_NQR_line_MHz": 0.136}, "O1": {"Vzz_1e21_V_per_m2": 13.4, "asymmetry": 0.0, "isotope": "17O", "quadrupole_coupling_size_MHz": 8.28, "highest_NQR_line_MHz": 2.48}, "O2": {"Vzz_1e21_V_per_m2": 13.4, "asymmetry": 0.04, "isotope": "17O", "quadrupole_coupling_size_MHz": 8.27, "highest_NQR_line_MHz": 2.48}, "O3": {"Vzz_1e21_V_per_m2": 13.4, "asymmetry": 0.01, "isotope": "17O", "quadrupole_coupling_size_MHz": 8.3, "highest_NQR_line_MHz": 2.49}}}, "ground_state": {"method": "r²SCAN", "program": "dft", "energy_above_hull_meV_per_atom": 0, "magnetic_order": "none"}, "notes_on_the_results": {"notes": ["Where the asymmetry is near 1, Vzz's sign and axis say little.", "The remaining notes are on the crystal's structure and ground state.", "The crystal's relaxation began in space group P2_1/c with 28 atoms in the primitive cell, and ended within 0.03 Å of the higher symmetry of space group Pnma."]}, "run_times": {"this_property": ["r²SCAN single point with electric field gradients (28 atoms, 90 k-points): 28 s on 16 vCPUs (Intel Xeon)."]}}